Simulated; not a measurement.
{"formula": "Ca3CdBr6Cl2", "space_group": "C2/m", "property": "orbital make-up of the electronic states", "method": {"name": "r²SCAN+rVV10, with Löwdin's projections of the states", "program": "our DFT code", "known_error": "In our tests on 61 crystals, our DFT code and VASP agreed within 0.05 eV on a centre and 1 point on a share nine times in ten, but another choice of orbitals often changes a share by 10 to 60% of itself, and typically moves a centre by 0.1 eV, or by 0.3 for an early metal's d and 0.7 for a metal's p."}, "notes": ["Our DFT code projects the states on free atoms' orbitals, made orthogonal by Löwdin's method, and our own script averages over energy, so counts and shares are approximate.", "A shell's centre is the mean energy of the middle 80% of its filled states, over all its element's atoms, and its marks are the means around their 10% and 90% points. Its count includes its share of the bonds, so a formally empty shell has one too.", "In our tests against measurement (in arXiv:1505.05245 and arXiv:2007.11150), r²SCAN put the d states of Zn and Cd 1.6 to 3.2 eV too high.", "Energies are from the valence-band top, and states are counted down to −17 eV. A shell may have gaps between its marks, so its centre is a mean and needn't be a level. Weight in a distant band can pull a mark far out, and the centre too.", "The shares of the highest filled and the lowest empty state are means over any states that are degenerate with them. Those within 0.3 eV can differ, since a flatter band nearby can outweigh that state.", "The empty d shell of Ca is projected on for the shares, and not for the counts.", "The d shell of Ca is wide enough to take in part of the neighbours' states, so its weight in the filled states can be too high.", "These states are calculated without spin–orbit coupling, which would split Br 4p.", "The remaining notes are on the crystal's structure and ground state.", "The gap of a halide in r²SCAN+rVV10 is typically 25 to 35% too narrow, by our tests."], "caution": "Some of these results are doubtful; see the notes after them.", "structure": {"cell": {"a": 13.977, "b": 8.19, "c": 6.286, "beta": 93.83}, "sites": [["Ca", "2a", 0, 0, 0], ["Ca", "4f", 0.25, 0.25, 0.5], ["Cd", "2d", 0, 0.5, 0.5], ["Br", "4i", 0.3454, 0, 0.7499], ["Br", "8j", 0.087, 0.2551, 0.7558], ["Cl", "4i", 0.1667, 0, 0.2605]], "relaxed_in": "r²SCAN+rVV10", "starting_structure": "a calculated one from the Alexandria database"}, "values": {"filled_shells": {"Cd 4d": {"electrons_per_atom": 10.0, "centre_eV": -6.93, "lower_mark_eV": -7.0, "upper_mark_eV": -6.9}, "Br 4p": {"electrons_per_atom": 5.7, "centre_eV": -1.19, "lower_mark_eV": -2.6, "upper_mark_eV": -0.2}, "Cl 3p": {"electrons_per_atom": 5.8, "centre_eV": -1.83, "lower_mark_eV": -2.6, "upper_mark_eV": -0.9}}, "shares_within_0.3_eV_of_the_valence_band_top_percent": {"Br 4p": 93, "Cl 3p": 3, "Ca 3d": 2, "Cd 4d": 1, "the rest": 1}, "shares_within_0.3_eV_of_the_conduction_band_bottom_percent": {"Br 4p": 15, "Ca 3d": 14, "the rest": 70}, "shares_of_the_highest_filled_state_percent": {"Br 4p": 92, "Cl 3p": 8, "the rest": 1}, "shares_of_the_lowest_empty_state_percent": {"Ca 3d": 15, "Br 4p": 11, "the rest": 73}}, "ground_state": {"method": "r²SCAN+rVV10", "program": "our DFT code", "energy_above_hull_meV_per_atom": 25, "magnetic_order": "none"}, "notes_on_the_results": {"notes": ["The rest of the states lies in shells that aren't named, such as most elements' outer s, or in no orbital, as between the atoms. At the conduction-band bottom it is so large that the named shells are a poor description. Most metals' empty p shells aren't projected on, so their neighbours' counts and shares take in part of that weight."]}, "run_times": {"this_property": ["Our DFT code, r²SCAN+rVV10 single point with density of states, 2 runs (12 atoms, 4×4×4 k-mesh, 576-point k-mesh for the density of states): 27 to 29 s each on 16 vCPUs (Intel Xeon).", "Of these, the runs added for the analysis of the shells (methods run: r²SCAN+rVV10) used 7.7 vCPU-minutes.", "Of these, the runs added for the analysis of the band edges (methods run: r²SCAN+rVV10) used 7.2 vCPU-minutes.", "A calculation may also rest on runs that weren't added for it."]}}